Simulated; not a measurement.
{"formula": "CuI", "space_group": "F-43m", "property": "the optical frequencies, with the atoms that move in each", "method": {"name": "lattice dynamics at Γ, starting from the crystal as relaxed in BLYP", "program": "our DFT code", "run_in": "BLYP", "as_run": ["Our DFT code calculated the vibrations at Γ by perturbation theory in BLYP, for the relaxed crystal."], "in_general": "The harmonic frequencies at the zone centre of the primitive cell are calculated in the ground state's own method and magnetic order, for a metal or an insulator. They leave out the longitudinal shift, anharmonicity and the rest of the zone, so they can't show that a crystal is stable. Against 15 or more crystals' measurements, r²SCAN's and HSE06's highest frequency was typically 2 or 3% off, more if soft. Our DFT code gives the force constants, or VASP the forces on displaced atoms, from which our own scripts take them. The scripts impose the crystal's symmetry and the acoustic sum rule, and find the modes."}, "notes": ["Our DFT code calculated the vibrations at Γ by perturbation theory in BLYP, for the relaxed crystal."], "values": {"lowest_optical_vibration_at_Γ_in_cm⁻¹": 97, "highest_vibration_at_Γ_without_the_longitudinal_shift_in_cm⁻¹": 97}, "structure": {"cell": {"a": 6.251}, "sites": [["Cu", "4a", 0, 0, 0], ["I", "4c", 0.25, 0.25, 0.25]], "relaxed_in": "BLYP", "starting_structure": "a measured one from the Crystallography Open Database"}, "notes_on_the_results": {"notes": ["Optical vibrations at Γ in cm⁻¹: 97 (×3). Its kinetic energy is 67% Cu and 33% I. In a polar crystal these are the transverse frequencies.", "Each element's frequency in cm⁻¹, if one of its atoms moved in every primitive cell, all in step, with the other atoms held, as a root mean square over sites and directions: Cu 79 and I 56. The root mean square of all the frequencies at Γ, with the three acoustic ones as zero, is 68 cm⁻¹."]}, "run_times": {"this_calculation": ["Our DFT code, BLYP DFPT Γ-point phonons with their ground state (2 atoms, 7×7×7 k-mesh): 5 s on 4 vCPUs (Intel Xeon)."]}}